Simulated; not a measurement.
{"formula": "YF3", "space_group": "Pnma", "property": "barrier to an ion's migration", "of": {"ion": "F", "charge": -1, "mechanism": "interstitial", "path": "the easiest"}, "method": {"name": "r²SCAN in a supercell, on paths from nudged elastic bands in the learned potential PET-MAD", "program": "The DFT code, with UPET 0.3.1 and ASE 3.30 for the paths", "known_error": "For insulators' own interstitials we have compared only four barriers with measurements, and plain r²SCAN was 0.2 to 0.4 eV too low for F in three fluorites, and 0.06 for Ag in AgBr."}, "notes": ["The barrier is the least energy, above the lowest form of one isolated interstitial, at which the hops that were found join into an endless path. The energy to make the interstitial, its binding to other defects, and zero-point motion are left out.", "The supercell has 64 atoms and repeats every 9.4 Å, with the crystal's lattice held. The interstitial is made by adding F⁻, against a uniform background charge, so no polaron goes with it.", "The potential's own values, the hops' lengths and the size corrections come from structures that the learned potential PET-MAD relaxed and DFT didn't. The potential was trained on r²SCAN, and has no notion of charge.", "Each energy has its own size correction, for the strain between the defect and its periodic copies, which the potential finds in a cell of 320 atoms.", "An element's sites are numbered in the order in which the structure lists them.", "Fixed settings of the search for hops, unless a run says otherwise: BFGS relaxes the defect's forms to 0.015 eV/Å or for 150 steps, whichever comes first. A band starts with 5 to 9 images between its ends, and has springs of 1 eV/Å² and the improved tangent. FIRE moves it to 0.3 eV/Å or for 25 steps, and then, with its top image climbing and looser limits for the others, to 0.04 eV/Å or for 80 steps. A band that passes a resting place is split there. A top image that hasn't settled is then moved on its own, by BFGS. A hop is given up if its ends relax to other places, if over 0.12 eV/Å is left on its top image, or if an atom jumps over 2.2 Å between images. In a larger cell BFGS relaxes each form and saddle to 0.01 eV/Å or for 110 steps, with a saddle kept from moving along its band. Any band still running 120 minutes into the search is stopped, and so is any relaxation at 180 minutes.", "Fixed settings of DFT's correction of a hop: it takes up to 10 quasi-Newton steps, which start from the potential's force constants and move no atom over 0.2 Å. They end once the next is predicted to change the energy by under 0.02 eV, or 0.06 after the last that is allowed, and that change is added. A saddle whose first forces reach 0.15 eV/Å (rms) is also tested by a step off it.", "The remaining notes are on the crystal's structure and ground state.", "The gap of a halide in r²SCAN is typically 25 to 35% too narrow, by our tests."], "caution": "Some of these results are doubtful; see the notes after them.", "structure": {"cell": {"a": 6.376, "b": 6.863, "c": 4.377}, "sites": [["Y", "4c", 0.1311, 0.25, 0.062], ["F", "4c", 0.4774, 0.25, 0.9118], ["F", "8d", 0.1653, 0.5632, 0.8796]], "relaxed_in": "r²SCAN", "starting_structure": "a measured one from the Crystallography Open Database"}, "values": {"barrier_eV": 0.09, "path_crosses_the_crystal": "along a", "hops_calculated_in_DFT": [{"between": "form A and form B", "length_Å": 1.13, "saddle_above_the_lowest_form_eV": 0.07}, {"between": "form A and form B", "atoms_move_by_Å": [1.14, 0.95], "saddle_above_the_lowest_form_eV": 0.09}], "energy_above_the_lowest_form_eV": {"form A": 0.0, "form B": 0.07, "form C": 0.13}, "neighbours_of_the_ion_that_moves_farthest": {"at_the_limiting_saddle": "2 Y at 2.12 to 2.23 Å and 3 F at 2.25 to 2.39 Å", "nearest_other_atom_there": "F at 2.65 Å", "nearest_Y_there_had_they_not_moved": "2.03 to 2.37 Å", "nearest_Y_when_it_is_on_its_lattice_site": "3 at 2.29 to 2.50 Å"}, "size_correction_in_the_barrier_eV": 0.01, "by_the_learned_potential_alone": {"barrier_eV": 0.09, "energies_along_the_limiting_hop_without_size_correction_eV": [0.0, 0.02, 0.06, 0.08, 0.08, 0.07, 0.05], "limiting_hop_bows_by_Å": 0.0}}, "ground_state": {"method": "r²SCAN", "program": "dft", "energy_above_hull_meV_per_atom": 0, "magnetic_order": "none"}, "notes_on_the_results": {"notes": ["As the potential relaxes it, without DFT, the interstitial can rest in several forms. Form A is at (0.25, 0.25, 0.57), with 3 Y at 2.19 to 2.37 Å and 6 F at 2.23 to 2.58 Å. Form B, which is 0.06 eV higher, is a pair of F atoms 2.21 Å apart, in place of one on a site of F1. Form C, which is 0.04 eV higher, is a pair of F atoms 2.18 Å apart, in place of one on a site of F1. Form D, which is 0.16 eV higher, is a pair of F atoms 2.24 Å apart, in place of one on a site of F2.", "On the potential's interstitial and saddle, r²SCAN found forces of 0.08 eV/Å (rms). Relaxing them in r²SCAN moved atoms by up to 0.03 Å. That took 1 step for the interstitial and 1 step for the saddle.", "No barrier is given for all three directions, since one candidate hop was only screened, and not followed to its saddle, and the learned potential errs too much for this defect to be sure that this hop isn't the lowest.", "In the supercell the potential has 0.08 eV for the saddle that limits its own easiest path, and on the same structures, with no atom moved, a second potential, PET-OMat, has 0.06 eV.", "The search follows a limited number of forms and hops, and can miss a lower path. Of 34 candidate hops, 13 were followed to a saddle, and 2 of those proved to be several hops in a row."]}, "run_times": {"this_property": ["The learned potential PET-MAD, relaxations and nudged elastic bands for an interstitial's hops (65 atoms, at least 13 paths, minima and saddles relaxed again with 321 atoms): 15 min on 16 vCPUs (AMD EPYC).", "The learned potential PET-MAD, finite-difference Hessian to precondition DFT's steps, 5 runs (65 atoms): 51 to 56 s each on 4 vCPUs (AMD EPYC), summing to 4.5 min.", "r²SCAN single point, 10 runs (65 atoms, 1 k-point, charged cell): 23 to 34 s each on 4 vCPUs, summing to 5.0 min.", "Together these used 4.5 vCPU-hours."]}}